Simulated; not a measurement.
{"formula": "Na3NpO4(OH)2", "space_group": "Fdd2", "property": "electric field gradients and quadrupole couplings", "method": {"name": "r²SCAN", "program": "dft", "known_error": "In our tests on 74 crystals, 83 quadrupole couplings of various elements lay typically 10% from the measured ones, and within 25% four times in five, though small ones can be far off."}, "notes": ["The gradients are for atoms at rest. Vzz is the tensor's principal value of largest size. A coupling is the size of eQVzz/h, for the isotope's tabulated quadrupole moment Q (Stone, IAEA, INDC(NDS)-0833, 2021). A site's number counts its element's sites in the structure's order. The gradients are calculated with harder PAW data than usual, which can change the gradients at elements other than Np by about a tenth.", "Spin–orbit coupling is left out, which can move the gradients at and beside Np. In our tests it moved some heavy elements' by next to nothing, and Bi's in Bi₂Se₃ by over half.", "Our tests had no ²H. Where water or a CH₃, NH₃ or NH₄ group turns, a measured coupling is an average, and can be far smaller.", "The remaining notes are on the crystal's structure and ground state.", "Where empty 5f levels set the gap, that in r²SCAN can be far narrower than a hybrid functional's, and we haven't tested it against measurement.", "With spin–orbit coupling a gap in r²SCAN is usually too narrow, so it needn't be nearer the real one than the gap without."], "caution": "Some of these results are doubtful; see the notes after them.", "values": {"sites": {"Na1": {"Vzz_1e21_V_per_m2": -0.43, "asymmetry": 0.94, "isotope": "23Na", "quadrupole_coupling_size_MHz": 1.09, "highest_NQR_line_MHz": 0.621}, "Na2": {"Vzz_1e21_V_per_m2": -1.03, "asymmetry": 0.97, "isotope": "23Na", "quadrupole_coupling_size_MHz": 2.6, "highest_NQR_line_MHz": 1.49}, "Np": {"Vzz_1e21_V_per_m2": -65.1, "asymmetry": 0.29, "Vzz_axis": "at 89° to its shortest bond (to O)"}, "O1": {"Vzz_1e21_V_per_m2": 11.1, "asymmetry": 0.32, "isotope": "17O", "quadrupole_coupling_size_MHz": 6.9, "highest_NQR_line_MHz": 2.03}, "O2": {"Vzz_1e21_V_per_m2": 3.79, "asymmetry": 0.71, "isotope": "17O", "quadrupole_coupling_size_MHz": 2.35, "highest_NQR_line_MHz": 0.652}, "O3": {"Vzz_1e21_V_per_m2": 3.7, "asymmetry": 0.9, "isotope": "17O", "quadrupole_coupling_size_MHz": 2.29, "highest_NQR_line_MHz": 0.616}, "H": {"Vzz_1e21_V_per_m2": 3.97, "asymmetry": 0.03, "isotope": "2H", "quadrupole_coupling_size_MHz": 0.274, "highest_NQR_line_MHz": 0.208}}}, "structure": {"cell": {"a": 5.927, "b": 20.072, "c": 10.211}, "sites": [["Na", "8a", 0, 0, 0], ["Na", "16b", 0.0042, 0.0911, 0.3422], ["Np", "8a", 0, 0, 0.6656], ["O", "16b", 0.0579, 0.3205, 0.402], ["O", "16b", 0.1054, 0.3027, 0.7851], ["O", "16b", 0.1094, 0.3022, 0.0482], ["H", "16b", 0.0065, 0.3624, 0.3651]], "relaxed_in": "r²SCAN", "starting_structure": "a measured one from the Crystallography Open Database"}, "ground_state": {"method": "r²SCAN", "program": "dft", "energy_above_hull_meV_per_atom": 5, "magnetic_order": "none"}, "notes_on_the_results": {"notes": ["Where the asymmetry is near 1, Vzz's sign and axis say little."]}, "run_times": {"this_property": ["r²SCAN single point with electric field gradients (24 atoms, 135 k-points, 800 eV cutoff): 35 s on 16 vCPUs (AMD EPYC)."]}}